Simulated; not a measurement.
{"formula": "BaIn2O4", "space_group": "P2_1/m", "property": "point defect", "of": {"defect": "La on Ba's site"}, "method": {"name": "r²SCAN supercell at one k-point, searched from several starting structures in PBEsol, relaxed in VASP, given its energies by single points in our DFT code, corrected for its size, and set against HSE06's band edges", "program": "VASP 6.6.1 for the supercells' structures, with our DFT code for their energies, our DFT code for the band edges and the permittivity, and pydefect 0.10.1 for the correction", "known_error": "Twenty donors' levels were 0.15 eV from measured ones on average, but the seven deeper than 0.1 eV were 0.4 off and the worst 1.4; formation energies were 0.5 eV off for Schottky and Frenkel pairs, nearly all in halides, and a like calculation of neutral oxygen vacancies was 0.8 eV off. All those tests but the oxygen vacancies' had VASP's energies for the supercells, and not our DFT code's. The cells weren't relaxed again in our DFT code, which would usually change the energies only slightly."}, "notes": ["Charges from +1 to −1 were calculated, in a supercell of 70 atoms whose images lie 10.2 Å apart. There, at one mean-value k-point, away from Γ, VASP relaxed ten defect structures with PBEsol, and then, with r²SCAN, the best at each charge that the defect held. A relaxation stops, often at its first step in the second functional, once it is predicted to gain under 4 meV more in the first or 8 meV in the second, and that gain is counted. One that runs out of steps may have up to 50 meV left. The size correction (after Kumagai and Oba) uses a static permittivity of 10.5 to 13.6 by axis.", "The remaining notes are on the crystal's structure and ground state.", "The gap in r²SCAN is typically 20 to 30% too narrow, by our tests."], "caution": "Some of these results are doubtful; see the notes after them.", "structure": {"cell": {"a": 6.379, "b": 4.352, "c": 8.09, "beta": 101.19}, "sites": [["Ba", "2e", 0.2315, 0.25, 0.4267], ["In", "2e", 0.3457, 0.25, 0.8684], ["In", "2e", 0.8442, 0.25, 0.8883], ["O", "2e", 0.0396, 0.25, 0.6946], ["O", "2e", 0.1454, 0.25, 0.0702], ["O", "2e", 0.5593, 0.25, 0.6895], ["O", "2e", 0.6376, 0.25, 0.0693]], "relaxed_in": "r²SCAN", "starting_structure": "a calculated one from the Open Quantum Materials Database"}, "values": {"host_band_gap_eV": 3.7, "stable_charges": [1, 0], "further_charges_may_be_stable": true, "transition_levels": [{"charges": "+1/0", "above_valence_band_eV": 3.67, "below_conduction_band_eV": 0.03, "kind": "shallow donor"}], "formation_energy_with_fermi_level_at_valence_band_top_eV": {"+1": -2.09, "0": 1.58}, "formation_energy_with_fermi_level_in_mid_gap_eV": -0.24, "growth_for_these_energies": {"favours_the_defect": "most", "chemical_potentials_from_elements_at_0_K_eV": {"La": -4.76, "Ba": -2.87}, "in_equilibrium_with": ["solid InO from Alexandria", "solid LaInO₃ from the Materials Project"]}}, "ground_state": {"method": "r²SCAN", "program": "our DFT code", "energy_above_hull_meV_per_atom": 0, "magnetic_order": "none"}, "notes_on_the_results": {"notes": ["Aligned by the mean electrostatic potential, HSE06's valence-band top lies 0.72 eV below r²SCAN's, and its conduction-band bottom 0.21 eV above r²SCAN's, whose gap is 2.78 eV with the supercell's settings. Unless it is said below, a deep level stays put while those edges move, so its depth changes by that edge's shift.", "The formation energies and levels are from single points in our DFT code with r²SCAN, at the same k-point, on the structures that VASP relaxed: the perfect cell's and the defect's at a charge of +1. The elements' energies are our DFT code's too, as the chemical potentials are. The structures, the spins, the orbitals that decide which states count and the band masses are VASP's. So are r²SCAN's own gap and band edges above.", "The level (+1/0) is shallow: no deeper state of its electron was found by a search that began in PBEsol, and a hydrogen-like model with a calculated band mass of 0.34 free-electron masses binds it by roughly 0.03 eV.", "At a charge of +1, it has 7 O at 2.55 to 2.71 Å, where Ba had 7 O at 2.68 to 2.83 Å.", "Where La has a partly filled d or f shell, its levels are less sure, since r²SCAN misplaces such a shell. At a charge of −1 the extra electrons spread widely from each of the search's usual starting structures that settled in PBEsol, whose conduction band lies too low. So four distorted starting structures were relaxed again at a k-point where that band lies 0.61 eV higher. None gave a settled structure with those electrons localised in the gap. A DX centre isn't ruled out.", "O₂ is taken as no richer than at 1000 K and 1 bar, and all else is at 0 K. With the Fermi level less than 2.09 eV above the valence-band top its energy is below zero, so it would form until it had pushed the Fermi level back.", "Only the nearest neighbours are listed, so longer bonds may be left out. HSE06 often makes so wide a gap too narrow, by a few tenths of an eV or, in the widest, by over 2 eV, so levels may lie further from one edge or both than is given, and one just inside the true gap may be missed. The edges' error also passes into the formation energies of charged states, and of those with a shallow or localised carrier."]}, "run_times": {"this_property": ["Our DFT code, r²SCAN single point (14 atoms, 48 k-points): 9 s on 4 vCPUs (AMD EPYC).", "Our DFT code, HSE06 single point with band energies (14 atoms, 50 k-points, bands at 1 k-point): 73 s on 16 vCPUs (AMD EPYC).", "Our DFT code, r²SCAN single point with band energies (14 atoms, 80 k-points, bands at 4 k-points): 11 s on 4 vCPUs (AMD EPYC).", "Our DFT code, r²SCAN DFPT Γ-point phonons, permittivity and Born charges with their ground state (14 atoms, 72 k-points, further k-points of its own for the field's response): 38 s on 16 vCPUs (AMD EPYC).", "pydefect, finite-size charge corrections, 11 runs: 2 to 3 s each on 4 vCPUs (AMD EPYC), summing to 27 s.", "Our DFT code, r²SCAN single point, 2 runs (70 atoms, 1 k-point): 38 s and 79 s (charged cell) on 4 vCPUs (Intel Xeon).", "Its runs, timed or not, include those on the perfect crystal, and any on an element, but not those behind its hull of competing phases."]}}